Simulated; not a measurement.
{"formula": "ZnBeS2", "space_group": "Cm", "property": "band gap under pressure", "method": {"name": "r²SCAN, from cells of slightly less and more volume with the shape and atoms relaxed, at 0 K", "program": "dft", "known_error": "In our tests of r²SCAN on nine mostly stiff crystals without moments, the gap's dE/d ln V was on average 1.0 eV from the measured one and its dE/dP 7 meV per GPa, though a soft crystal's error per GPa can be many times that."}, "notes": ["The remaining notes are on the crystal's structure and ground state.", "The gap in r²SCAN is typically 20 to 30% too narrow, by our tests."], "caution": "Some of these results are doubtful; see the notes after them.", "values": {"gap_slope_with_pressure_meV_per_GPa": null, "gap_slope_with_log_volume_eV": null, "least_direct_gap_slope_with_log_volume_eV": -0.34, "hydrostatic_bulk_modulus_GPa": 86.3}, "structure": {"cell": {"a": 13.436, "b": 3.61, "c": 6.299, "beta": 117.44}, "sites": [["Zn", "2a", 0, 0, 0], ["Zn", "2a", 0.2419, 0, 0.9095], ["Be", "2a", 0.4931, 0, 0.489], ["Be", "2a", 0.7496, 0, 0.4193], ["S", "2a", 0.049, 0, 0.6937], ["S", "2a", 0.3108, 0, 0.3236], ["S", "2a", 0.569, 0, 0.2543], ["S", "2a", 0.8079, 0, 0.7898]], "relaxed_in": "r²SCAN", "starting_structure": "a calculated one from the Alexandria database"}, "ground_state": {"method": "r²SCAN", "program": "dft", "energy_above_hull_meV_per_atom": 42, "band_gap_eV": 3.83, "magnetic_order": "none"}, "notes_on_the_results": {"notes": ["With 2% less and more volume (steps of 0.02 in ln V), and the shape and atoms relaxed, the pressure changes by +1.79 and −1.66 GPa, which is a bulk modulus of 86.3 GPa. Each 1% of volume changes a by 0.33%, b by 0.37% and c by 0.32%, and the angles too.", "The r²SCAN gap changes by −14 meV when squeezed and by +2 meV when stretched. Those make no single slope, as the bottom of the conduction bands moves to another k-point when stretched. The squeezed side alone gives a dE/d ln V of 0.71 eV and the stretched side 0.10, and neither counts as a result.", "The least direct gap changes by +3 meV when squeezed and by −11 meV when stretched, so its dE/d ln V is −0.34 eV and its dE/dP is 4.0 meV per GPa. The two sides differ, so that slope is rough.", "A slope of under 1 eV in the volume is within the method's error, so even its sign is unsure."]}, "run_times": {"this_property": ["r²SCAN relaxation in a fixed cell, 7 runs (8 atoms, 288 k-points): from 5 s (1 step) to 14 s (3 steps) on 16 vCPUs, summing to 66 s.", "r²SCAN single point with band energies, 3 runs (8 atoms, 64 k-points, bands at 76 k-points): 13 to 15 s each on 4 vCPUs (Intel Xeon), summing to 41 s.", "Together these used 20 vCPU-minutes."]}}